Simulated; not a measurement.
{"formula": "NaClF2", "space_group": "P6_3/mmc", "property": "effective masses", "method": {"name": "r²SCAN without spin–orbit coupling or phonons, as the bare bands' conductivity masses, averaged over each edge's carriers at 300 K", "program": "The DFT code and BoltzTraP2 26.3.1", "known_error": "We have no test on bands as narrow as its holes', whose masses depend strongly on the functional, and whose real carriers often hop as small polarons, while in our tests the electrons' masses of 12 semiconductors were 8% off HSE06's."}, "notes": ["A carrier's mass is the harmonic mean over directions.", "The distance to the next band is the least at one k-point, among the states within 0.1 eV of the edge.", "The remaining notes are on the crystal's structure and ground state.", "The gap of a halide in r²SCAN is typically 25 to 35% too narrow, by our tests."], "structure": {"cell": {"a": 3.684, "c": 11.413}, "sites": [["Na", "2a", 0, 0, 0], ["Cl", "2c", "1/3", "2/3", 0.25], ["F", "4f", "1/3", "2/3", 0.0849]], "relaxed_in": "r²SCAN", "starting_structure": "a calculated one from the Alexandria database"}, "values": {"electron_mass_mₑ": 1.0, "electron_masses_by_direction_mₑ": {"in the ab plane": 1.9, "along c": 0.54}, "electron_density_of_states_mass_mₑ": 1.2, "effective_density_of_conduction_states_at_300_K_per_cm3": 3.2e+19, "conduction_bottom_at": "Γ", "distance_to_the_next_conduction_band_eV": 0.76, "hole_mass_mₑ": 4.1, "hole_masses_by_direction_mₑ": {"in the ab plane": 3.2, "along c": 8.0}, "hole_density_of_states_mass_mₑ": 6.4, "effective_density_of_valence_states_at_300_K_per_cm3": 4e+20, "valence_top_at": "Γ", "distance_to_the_next_valence_band_eV": 0.0}, "ground_state": {"method": "r²SCAN", "program": "dft", "energy_above_hull_meV_per_atom": 9, "magnetic_order": "none"}, "notes_on_the_results": {"notes": ["Two bands meet at the valence top, to within 5 meV."]}, "run_times": {"this_property": ["r²SCAN single point with band energies, 3 runs (8 atoms, 72 k-points): from 8 s (bands at 89 k-points) to 18 s (bands at 70 k-points) on 4 vCPUs (Intel Xeon), summing to 43 s.", "r²SCAN single point with band energies, 2 runs (8 atoms, 72 k-points, bands at 320 k-points): 2 to 12 s each on 16 vCPUs.", "BoltzTraP2, band interpolation and Boltzmann transport (8 atoms, 6 bands, 183 irreducible k-points): 5 s on 4 vCPUs (Intel Xeon).", "Together these used 6.9 vCPU-minutes."]}}